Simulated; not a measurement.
{"formula": "SmRh2Ge2", "space_group": "I4/mmm", "property": "relaxed structure and formation energy", "method": {"name": "r²SCAN", "program": "our DFT code", "known_error": "On compounds of trivalent lanthanides with 4f in the core in our tests, it missed measured volumes by 1.5% and five formation enthalpies by 0.1 eV per atom on average. Its competing phases and elements may have used one too. Put on one zero, their energies agreed within 0.13 meV per atom in nine of ten, but about one magnetic run in fifty ended in another state."}, "notes": ["A learned potential took the relaxation's first steps, and DFT finished it. No distortion of lower symmetry was looked for, except any that an order of spins or orbitals brings, so the crystal may be unstable against one.", "The hull is built from a list of measured and predicted phases of these elements, in the same method. Most of those were relaxed by a learned potential and then loosely by DFT, which in a few left the potential's cell as it was.", "The states at the Fermi level are averaged over about 0.1 eV.", "The formation energy is relative to rhombohedral Sm, fcc Rh and diamond Ge.", "Sm is calculated as trivalent, with its 4f electrons held in the core, so their moment and levels are left out. Its PAW file is pslibrary's, regenerated with an added f projector that was set by agreement with VASP.", "Holding 4f in the core leaves false steps in formation energy from one lanthanide to the next. The energy above the hull mostly cancels these steps. A frozen 4f shell overstates the lanthanides' contraction. In our r²SCAN tests against measured cells, insulators' volumes were typically 2% too large with Pr or Nd and 1 to 2% too small with Dy to Tm, against 0.5% too large with Y, La or Lu."], "caution": "Some of these results are doubtful; see the notes after them.", "structure": {"cell": {"a": 4.133, "c": 10.391}, "sites": [["Sm", "2a", 0, 0, 0], ["Rh", "4d", 0, 0.5, 0.25], ["Ge", "4e", 0, 0, 0.3764]], "relaxed_in": "r²SCAN", "before_relaxation": {"source": "a calculated one from the Materials Project", "space_group": "I4/mmm", "cell": {"a": 4.135, "c": 10.402}, "sites": [["Sm", "2a", 0, 0, 0], ["Rh", "4d", 0, 0.5, 0.25], ["Ge", "4e", 0, 0, 0.3765]]}}, "values": {"formation_energy_eV_per_atom": -0.973, "energy_above_hull_meV_per_atom": 0, "band_gap_eV": 0.0, "states_at_fermi_level_per_eV_per_atom": 0.52, "unenhanced_sommerfeld_coefficient_mJ_per_K2_per_mol_of_atoms": 1.22, "density_g_per_cm3": 9.38, "volume_Å3_per_atom": 17.75, "magnetic_order_without_4f_moments": "none", "dimensions_of_bonding": 3, "is_polar": false, "nearest_neighbours_Å": {"Rh–Ge": 2.45, "Sm–Ge": 3.19}, "neighbours": {"Sm": "8 Ge at 3.19 Å and 8 Rh at 3.32 Å", "Rh": "4 Ge at 2.45 Å, 4 Rh at 2.92 Å and 4 Sm at 3.32 Å", "Ge": "4 Rh at 2.45 Å, 1 Ge at 2.57 Å and 4 Sm at 3.19 Å"}, "lowest_mixture_of_other_formulas": [{"formula": "Sm4Rh7Ge6", "space_group": "Im-3m", "share_of_atoms": 0.523, "formation_energy_eV_per_atom": -0.961, "structure_is_by_analogy": true}, {"formula": "Sm2Rh3Ge5", "space_group": "Ibam", "share_of_atoms": 0.308, "formation_energy_eV_per_atom": -0.871, "structure_is_from": "the Materials Project"}, {"formula": "SmRh6Ge4", "space_group": "P-6m2", "share_of_atoms": 0.169, "formation_energy_eV_per_atom": -0.786, "structure_is_from": "the Materials Project"}], "energy_above_that_mixture_meV_per_atom": -69}, "measured": ["Measured at an unlisted temperature: a = 4.126 Å and c = 10.370 Å (Felner and Nowik, Journal of Physics and Chemistry of Solids 46, 681, 1985; COD 1537994). The relaxed volume is 0.5% larger. Only the cell is compared, since that entry's coordinates are uncertain."], "notes_on_the_results": {"notes": ["Learned potentials relaxed some other structures of this formula and put them higher, and DFT didn't calculate them, so one may still be lower. The nearest is in space group P4/nmm, and is estimated to lie about 45 meV per atom higher.", "The relaxed crystal is itself among the listed phases, one from the Materials Project, and the Materials Project or the COD lists a sample in its space group.", "No lower state came from starting with parallel or opposed spins."]}, "run_times": {"relaxation_and_ground_state": ["The learned potential PET-OMat, first guess at the structure, which DFT may not use (5 atoms): 9 s on 4 vCPUs (AMD EPYC).", "Our DFT code, r²SCAN single point, 12 runs: from 6 s (5 atoms, 400 k-points, light settings) to 23 s (10 atoms, 200 k-points, spin-polarised, light settings) on 4 vCPUs, summing to 2.8 min.", "Our DFT code, r²SCAN relaxation (5 atoms, 512 k-points, 6 steps): 12 s on 4 vCPUs (AMD EPYC).", "Our DFT code, r²SCAN single point with band energies (5 atoms, 512 k-points, bands at 210 k-points): 15 s on 4 vCPUs (AMD EPYC).", "Together these used 13 vCPU-minutes."]}}